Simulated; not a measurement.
{"formula": "Cd4Te3Se", "space_group": "Pmm2", "property": "point defect", "of": {"defect": "Te vacancy", "site": ["Te", "1c", 0.5, 0, 0.2603]}, "method": {"name": "HSE06 supercell at one k-point, with the atoms held where r²SCAN+rVV10 left them after a search in PBEsol, and corrected for its size", "program": "VASP 6.6.1, with our DFT code for the band gap and the permittivities, and pydefect 0.10.1 for the correction", "known_error": "Seven anion vacancies' levels were 0.5 eV from measured ones on average."}, "notes": ["The remaining notes are on the crystal's structure and ground state.", "Without spin–orbit coupling, a narrow gap in r²SCAN+rVV10 of a compound of Sb, Te, Hg or Tl can be too wide as well as too narrow.", "With spin–orbit coupling a gap in r²SCAN+rVV10 is usually too narrow, so it needn't be nearer the real one than the gap without."], "caution": "Some of these results are doubtful; see the notes after them.", "values": {"host_band_gap_eV": 1.39, "stable_charges": [2, 0], "further_charges_may_be_stable": true, "transition_levels": [{"charges": "+2/0", "above_valence_band_eV": 0.99, "below_conduction_band_eV": 0.4}]}, "structure": {"cell": {"a": 4.538, "b": 9.084, "c": 6.394}, "sites": [["Cd", "1a", 0, 0, 0], ["Cd", "1b", 0, 0.5, 0.0353], ["Cd", "2h", 0.5, 0.2618, 0.5], ["Te", "1c", 0.5, 0, 0.2603], ["Te", "2g", 0, 0.2581, 0.7595], ["Se", "1d", 0.5, 0.5, 0.2581]], "relaxed_in": "r²SCAN+rVV10", "starting_structure": "a calculated one from the Materials Project"}, "ground_state": {"method": "r²SCAN+rVV10", "program": "our DFT code", "energy_above_hull_meV_per_atom": 8, "magnetic_order": "none"}, "notes_on_the_results": {"notes": ["Charges from +2 to 0 were calculated, in a supercell of 48 atoms whose images lie 11.1 Å apart. There, at one mean-value k-point, away from Γ, VASP relaxed eight defect structures with PBEsol, and then, with r²SCAN+rVV10, the best at each charge that the defect held. A relaxation stops, often at its first step in the second functional, once it is predicted to gain under 4 meV more in the first or 8 meV in the second, and that gain is counted. One that runs out of steps may have up to 50 meV left. The size correction (after Kumagai and Oba) uses a static permittivity of 10.4 to 10.5 by axis. Of two sites it is on the one that is lowest at a charge of +2, by 0.13 eV in PBEsol. Its other charges were started only there, and on another site its levels may differ.", "VASP then ran HSE06 on three of the defect's structures and on the perfect cell, with the atoms held. Those are the states that were stable in r²SCAN or might become so, and the hybrid hasn't tested any other charge. The valence-band top is the perfect cell's highest level, moved by r²SCAN's step from its k-point to the true top, and the gap of 1.4 eV is HSE06's by our DFT code. These values leave out spin–orbit coupling, which narrows the ground state's gap by 0.21 eV.", "As the Fermi level rises through the gap, the defect's charge goes from +2 to 0. (+2/0) lies 0.99 eV above the valence-band top and 0.40 eV below the conduction-band bottom. It takes more than one electron at once (negative U), and there the charge +1 lies 0.35 eV higher by a hydrogen-like estimate. No negative state was found to be stable in the gap.", "Counting from the valence-band top, the study from r²SCAN+rVV10's energies, in the same gap, has (+2/0) at 0.76 eV.", "At a charge of +2, its 4 nearest Cd (at first 2.82 Å away) move about 0.7 Å outwards. At a charge of 0, its 4 nearest Cd (at first 2.82 Å away) move by up to 0.5 Å outwards and 0.9 Å inwards.", "No run was made at a negative charge, since the search stops where PBEsol shows no level of the defect's own for more electrons, so such a state isn't ruled out."]}, "run_times": {"this_property": ["Our DFT code, r²SCAN single point, 2 runs (8 atoms): 12 s (36 k-points) and 19 s (140 k-points) on 4 vCPUs.", "Our DFT code, r²SCAN single point with band energies, 3 runs (8 atoms): from 8 s (36 k-points, bands at 4 k-points) to 22 s (36 k-points, bands at 78 k-points) on 4 vCPUs, summing to 50 s.", "Our DFT code, HSE06 single point with band energies (8 atoms, 72 k-points, bands at 1 k-point): 98 s on 16 vCPUs (AMD EPYC).", "Our DFT code, r²SCAN DFPT Γ-point phonons, permittivity and Born charges with their ground state (8 atoms, 96 k-points, 350-point k-mesh for the density and further k-points of its own for the field's response): 18 min on 4 vCPUs (Intel Xeon 6975P-C).", "pydefect, finite-size charge corrections, 9 runs: 1 to 4 s each on 4 vCPUs, summing to 21 s.", "Its runs, timed or not, include those on the perfect crystal, and the semilocal search for the defect's structures."]}}